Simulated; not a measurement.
{"formula": "Lu3Al2", "space_group": "P4_2/mnm", "property": "magnetic ground state among collinear orders", "method": {"name": "r²SCAN", "program": "dft", "known_error": "On metals with no moment on V to Ni or in an f shell in our tests, it told rightly whether a magnet has a net moment or is an antiferromagnet in 4 of 7, gave moments to 7 of 18 that have no magnetic order, and made weak magnets' moments several times too large. Its competing phases and elements may have used any of our builds. Put on one zero, their energies agreed within 0.13 meV per atom in nine of ten, but about one magnetic run in fifty ended in another state."}, "notes": ["The moments are spins alone, and a site's is that within a sphere whose radius is about 0.4 of its atom's shortest bond.", "A label such as Lu3 counts that element's sites, in the structure's order."], "caution": "Some of these results are doubtful; see the notes after them.", "values": {"magnetic_order": "antiferromagnetic", "kind_of_order_is_decided_in_this_method": true, "net_moment_μB_per_formula_unit": 0.0, "site_moments_μB": {"Lu3": [0.07, -0.07]}, "list_of_orders": [{"order": "the ground state's order", "energy_meV_per_magnetic_atom": -10.9}, {"order": "no moments", "energy_meV_per_magnetic_atom": 0}]}, "structure": {"cell": {"a": 7.994, "c": 7.406}, "sites": [["Lu", "4d", 0, 0.5, 0.25], ["Lu", "4f", 0.1517, 0.1517, 0], ["Lu", "4g", 0.2984, 0.7016, 0], ["Al", "8j", 0.3804, 0.3804, 0.1998]], "relaxed_in": "r²SCAN", "starting_structure": "a calculated one from the Materials Project"}, "ground_state": {"method": "r²SCAN", "program": "dft", "energy_above_hull_meV_per_atom": 8}, "notes_on_the_results": {"notes": ["By their coarse meshes of k-points, the list's energies can be several meV off.", "Learned potentials relaxed some other structures of this formula and put them higher, and DFT didn't calculate them, so one may still be lower.", "Spins are opposed in all of the Lu3–Lu3 pairs at 4.56 Å and in half at 5.50 Å. The spins form alternating (101) layers, 2.2 to 3.2 Å apart. Only some starts reach its moments, and DFT often gives such a metal moments that the real one lacks, so this one's may not be real.", "This is the lowest state found from eight collinear starts. The list's distances and energies, per magnetic atom, are from rougher runs with fewer k-points, on the structure relaxed from parallel spins. With the full k-points, and relaxed only where that promised a gain, this state lies 10.2 meV per magnetic atom below the state without moments. Relaxing this order promised next to no gain, so its structure is the one to which the parallel start relaxed. The atoms that count as magnetic here are 1/3 of the Lu."]}}